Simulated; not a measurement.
{"material": "amorphous In₄₆Ge₂₂Sn₁₉Zn₁₃ oxide", "nominal_atomic_percent": {"Ge": 8.33, "In": 17.42, "O": 62.12, "Sn": 7.2, "Zn": 4.92}, "how_its_cells_were_made": "The learned potential PET-MAD-S 1.6 cooled 6 melts of about 101 atoms (starting temperature 3300 to 4100 K) at 72 to 89 K/ps, with its pressure corrected to DFT's, to 45% of their starting temperature, and then to 300 K in a few ps. VASP, in r²SCAN+rVV10 without spin, then relaxed each glass's atoms and volume at 0 K. Springs kept the hot anions from pairing. So fast a quench leaves more disorder than a real glass has, and the composition may really crystallise or unmix.", "cell": "Number 5 of 6. One cell's values scatter about the glass's.", "atoms_in_the_cell": {"Ge": 8, "In": 18, "O": 62, "Sn": 7, "Zn": 5}, "structure": {"method": "A learned potential's quench, last relaxed in r²SCAN+rVV10 by our DFT code.", "cubic_cell_side_angstrom": 10.791, "positions_angstrom": {"Ge": [[5.0, 10.62, 0.21], [7.43, 1.54, 4.22], [9.26, 4.35, 9.87], [4.79, 8.44, 8.85], [6.43, 4.45, 7.14], [5.52, 4.84, 2.67], [7.68, 10.15, 8.86], [10.65, 7.37, 5.65]], "In": [[5.16, 10.5, 3.39], [8.87, 1.87, 7.44], [2.25, 7.11, 8.53], [0.87, 0.96, 5.47], [2.78, 9.08, 5.68], [2.43, 6.2, 3.8], [4.57, 1.43, 6.02], [3.77, 2.97, 0.89], [7.91, 6.99, 7.75], [6.14, 5.31, 10.44], [10.75, 9.69, 7.9], [10.39, 0.22, 0.17], [9.25, 4.19, 5.16], [7.34, 2.08, 0.99], [4.12, 7.84, 1.16], [0.89, 3.94, 7.31], [9.62, 7.61, 10.67], [7.35, 8.72, 1.71]], "O": [[6.55, 0.41, 9.88], [7.22, 3.06, 8.1], [5.72, 8.94, 0.41], [3.8, 1.17, 10.64], [9.99, 3.46, 8.59], [10.53, 2.7, 6.17], [9.48, 8.24, 4.32], [10.47, 6.85, 1.72], [9.96, 10.72, 6.17], [9.08, 6.02, 9.3], [8.98, 9.48, 0.83], [5.37, 5.69, 6.07], [8.93, 8.8, 9.04], [6.51, 8.63, 8.63], [3.83, 7.51, 4.59], [0.66, 9.81, 1.65], [1.12, 7.66, 4.4], [0.89, 6.99, 10.06], [3.77, 8.16, 7.46], [2.43, 7.0, 1.89], [7.77, 3.98, 10.76], [1.36, 4.4, 2.5], [9.19, 0.48, 9.02], [7.52, 10.67, 7.14], [4.97, 3.57, 9.94], [7.91, 5.16, 6.45], [8.0, 2.47, 5.57], [8.29, 2.07, 2.85], [10.53, 5.65, 6.01], [3.32, 1.88, 2.65], [1.11, 1.66, 1.03], [1.12, 8.03, 6.93], [4.12, 7.11, 9.86], [6.02, 0.51, 1.58], [2.48, 5.18, 7.84], [9.37, 1.98, 0.58], [9.48, 4.37, 3.13], [7.01, 8.04, 5.96], [4.49, 10.24, 5.29], [4.95, 3.41, 6.89], [3.99, 4.6, 3.5], [3.93, 9.77, 9.67], [2.68, 2.13, 5.5], [5.69, 1.7, 4.24], [6.32, 5.73, 8.46], [10.44, 4.44, 0.44], [6.74, 5.66, 3.61], [2.64, 4.53, 0.09], [5.91, 8.45, 3.15], [1.81, 10.36, 4.17], [3.72, 9.99, 1.77], [1.88, 10.63, 7.05], [2.07, 2.51, 8.51], [5.77, 3.38, 1.76], [1.07, 10.37, 9.55], [7.55, 10.55, 4.15], [7.8, 6.8, 0.9], [9.46, 8.11, 6.81], [2.08, 4.68, 5.23], [5.14, 5.96, 1.35], [4.5, 0.89, 7.97], [0.64, 2.06, 3.6]], "Sn": [[5.78, 7.13, 4.76], [1.24, 5.73, 0.85], [2.69, 0.62, 8.82], [2.38, 3.2, 3.86], [2.0, 0.3, 2.3], [8.39, 9.49, 5.61], [10.5, 2.95, 1.99]], "Zn": [[8.78, 5.8, 2.18], [3.7, 4.82, 6.26], [5.71, 2.1, 8.83], [0.07, 8.47, 2.86], [3.27, 3.92, 9.09]]}}, "density": {"method": "The volume that VASP's r²SCAN+rVV10 gave after the learned potential's quench.", "known_error": "It was 4% from the measured density (root mean square) in 45 oxide glasses and dense films.", "g_per_cm3": 6.34}, "thermal_conductivity": {"method": "Calculated by the harmonic theory of Allen and Feldman, in r²SCAN+rVV10 without spin, by our plane-wave PAW DFT code. That relaxed the cell's atoms again at its volume, to 0.003 eV/Å, and found its force constants by perturbation theory, at 500 eV and Γ. They were interpolated to 4×4×4 wavevectors, with the long-ranged forces of the Born charges. A mode's diffusivity sums its couplings to the others by the heat flux, and we gave that sum's delta function a Gaussian's standard deviation of 1.1 meV, which is four spacings of the lower half of the modes. The modes have Bose–Einstein statistics, and the structure is frozen at every temperature. Anharmonicity, the long free paths of sound waves, any electrons' heat and a film's interfaces are left out.", "known_error": "It usually reads low, and it failed its check on films. For about 55 bulk oxide glasses at room temperature, it gave a median 0.8 of the measured value, and 0.65 to 1.1 for eight in ten. About a quarter of those were measured as diffusivities, which we multiplied by our own heat capacities. For 19 oxide and nitride films the median was 0.8 too, but that range was 0.5 to 1.6, and it predicted the changes between one laboratory's films no better than assuming none. In–Zn and In–Ga–Zn oxides read 0.45 to 0.75, and no oxide of Hf or Zr could be checked. Other temperatures are nearly unchecked, and the cold values can be much lower still, as Si₃N₄'s was at 100 K.", "at_300_k_w_per_m_k": 0.773, "along_x_y_and_z_at_300_k_w_per_m_k": [0.746, 0.754, 0.818], "by_temperature_w_per_m_k": {"100 K": 0.44, "150 K": 0.574, "200 K": 0.666, "250 K": 0.729, "300 K": 0.773, "400 K": 0.827, "500 K": 0.856, "600 K": 0.873}}, "dielectric_response": {"method": "Perturbation theory in r²SCAN+rVV10 by our DFT code, on a shifted 2×2×2 mesh, with the ions' part from the harmonic modes at Γ. One soft mode can dominate that part in a cell.", "known_error": "These weren't themselves checked against measurements. In 356 oxide cells both constants were a median 2% above those of a method in VASP, whose static constant erred by about 25% against measured oxides. That one was 1.6 to 1.8 times too high for five of nine films with much La or Zr, and only 0.4 to 0.6 of the four highest measured constants, those of Nb₂O₅, SrTa₂O₆, LaLuO₃ and a bismuth borate.", "electronic_dielectric_constant": 4.17, "static_dielectric_constant": 15.1, "mean_born_charges_e": {"Ge": 3.57, "In": 3.34, "O": -2.06, "Sn": 4.05, "Zn": 2.11}}, "run_times": ["r²SCAN+rVV10 relaxation, perturbation theory with a field and Allen–Feldman sums in our DFT code (100 atoms): 642 s on 16 vCPUs (AMD EPYC)."]}